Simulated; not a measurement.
{"formula": "Y2Zn6Al", "space_group": "C2/m", "property": "electric field gradients and quadrupole couplings", "method": {"name": "r²SCAN", "program": "dft", "known_error": "In our tests on 74 crystals, 83 quadrupole couplings of various elements lay typically 10% from the measured ones, and within 25% four times in five, though small ones can be far off."}, "notes": ["The gradients are for atoms at rest. Vzz is the tensor's principal value of largest size. A coupling is the size of eQVzz/h, for the isotope's tabulated quadrupole moment Q (Stone, IAEA, INDC(NDS)-0833, 2021). A site's number counts its element's sites in the structure's order."], "caution": "Some of these results are doubtful; see the notes after them.", "structure": {"cell": {"a": 9.381, "b": 5.846, "c": 5.857, "beta": 85.54}, "sites": [["Y", "4i", 0.3379, 0, 0.8592], ["Zn", "4i", 0.1638, 0, 0.3263], ["Zn", "8j", 0.101, 0.2718, 0.6495], ["Al", "2a", 0, 0, 0]], "relaxed_in": "r²SCAN", "starting_structure": "a calculated one from the Alexandria database"}, "values": {"sites": {"Y": {"Vzz_1e21_V_per_m2": 2.02, "asymmetry": 0.86}, "Zn1": {"Vzz_1e21_V_per_m2": 4.67, "asymmetry": 0.24, "isotope": "67Zn", "quadrupole_coupling_size_MHz": 13.8, "highest_NQR_line_MHz": 4.09}, "Zn2": {"Vzz_1e21_V_per_m2": -2.9, "asymmetry": 0.66, "isotope": "67Zn", "quadrupole_coupling_size_MHz": 8.57, "highest_NQR_line_MHz": 2.4}, "Al": {"Vzz_1e21_V_per_m2": -1.28, "asymmetry": 0.19, "Vzz_axis": "at 35° to its shortest bond (to Zn)", "isotope": "27Al", "quadrupole_coupling_size_MHz": 4.53, "highest_NQR_line_MHz": 1.35}}}, "ground_state": {"method": "r²SCAN", "program": "dft", "energy_above_hull_meV_per_atom": 46, "magnetic_order": "none"}, "notes_on_the_results": {"notes": ["By Löwdin's projections, Al's p orbital along the axis of Vzz holds 1.11 electrons, and the two across it 1.06 each on average. These counts move charge from anions to cations, so they compare only between sites with like neighbours, and to about 0.03 electron. In our tests an imbalance of under 0.2 electron followed the gradient poorly.", "At Y, Zn1 and Zn2, a coarser mesh of k-points may change the gradient by up to a quarter, or by 0.04 × 10²¹ V/m² where it is small.", "Where the asymmetry is near 1, Vzz's sign and axis say little."]}, "run_times": {"this_property": ["r²SCAN single point with electric field gradients, 2 runs (9 atoms): 16 s (1,296 k-points) and 27 s (2,640 k-points) on 16 vCPUs (AMD EPYC).", "r²SCAN single point (9 atoms, 560 k-points): 36 s on 16 vCPUs (AMD EPYC).", "Together these used 21 vCPU-minutes."]}}